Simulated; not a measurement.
{"formula": "Sr2CuRuO6", "space_group": "Cm", "property": "effective masses", "method": {"name": "r²SCAN without spin–orbit coupling or phonons, as the bare bands' conductivity masses, averaged over each edge's carriers at 300 K", "program": "The DFT code and BoltzTraP2 26.3.1"}, "notes": ["A carrier's mass is the harmonic mean over directions.", "The distance to the next band is the least at one k-point, among the states within 0.1 eV of the edge.", "The moments are held in their order, which a real crystal may have lost at 300 K. Another order, even of nearly the same energy, can halve or double a heavy mass.", "The remaining notes are on the crystal's structure and ground state.", "r²SCAN binds monovalent Cu in oxides too weakly against divalent Cu and the metal, by about 0.1 eV for each Cu atom in our test against measurement. So it makes Cu₂O unstable against CuO and Cu, though the real one is stable.", "r²SCAN can choose the wrong magnetic order, or give one to a crystal that really has none."], "caution": "Some of these results are doubtful; see the notes after them.", "structure": {"cell": {"a": 9.551, "b": 5.498, "c": 5.587, "beta": 125.78}, "sites": [["Sr", "2a", 0, 0, 0], ["Sr", "2a", 0.4987, 0, 0.5022], ["Cu", "2a", 0.7463, 0, 0.2571], ["Ru", "2a", 0.2442, 0, 0.7478], ["O", "2a", 0.0039, 0, 0.4482], ["O", "2a", 0.5001, 0, 0.0572], ["O", "4b", 0.2272, 0.2473, 0.9711], ["O", "4b", 0.2867, 0.2447, 0.5409]], "relaxed_in": "r²SCAN", "starting_structure": "a calculated one from the Open Quantum Materials Database"}, "values": {"electron_mass_mₑ": 3.7, "electron_masses_by_direction_mₑ": {"at 11° from c": 2.8, "along b": 3.2, "at 11° from the normal to the bc plane": 7.6}, "electron_density_of_states_mass_mₑ": 9.0, "effective_density_of_conduction_states_at_300_K_per_cm3": 6.8e+20, "distance_to_the_next_conduction_band_of_its_spin_eV": 0.1, "hole_mass_mₑ": 2.7, "hole_masses_by_direction_mₑ": {"at 5° from the normal to the bc plane": 11, "across that direction": 1.9}, "hole_density_of_states_mass_mₑ": 7.3, "effective_density_of_valence_states_at_300_K_per_cm3": 4.9e+20, "distance_to_the_next_valence_band_of_its_spin_eV": 0.05}, "ground_state": {"method": "r²SCAN", "program": "dft", "energy_above_hull_meV_per_atom": 31, "magnetic_order": "antiferromagnetic", "kind_of_order_is_decided_in_this_method": false}, "notes_on_the_results": {"notes": ["The gap of these bands, 0.33 eV, is well under HSE06's, 1.35, but HSE06 can overstate the gaps of such compounds, so either may be the nearer.", "The real crystal may be a metal, without these band edges.", "The magnetic cell is twice as large as the crystal's primitive cell. That folds the bands, so the next band can be the same one, brought from another wavevector.", "The remaining notes are on the crystal's structure and ground state.", "The crystal's relaxation began in space group R-3 with 10 atoms in the primitive cell, and didn't keep that symmetry.", "The magnetic order is undecided, since the states that were compared may fill their orbitals differently.", "Against the structure on which the magnetic orders were first compared, the lowest one's relaxation strains the crystal by up to 1.1% and shifts atoms by up to 0.21 Å.", "Without a U, the gap in r²SCAN of a compound with moments on an open d shell can be several times too narrow.", "The ground state leaves out spin–orbit coupling, which is strong on Ru, and can change or remove the moments, and with them the order and any gap."], "on_the_method": {"known_error": "We have no test on magnets or on bands as narrow as its electrons', whose masses depend strongly on the functional, and whose real carriers often hop as small polarons."}}, "run_times": {"this_property": ["r²SCAN single point with band energies, 6 runs (20 atoms, 168 k-points, spin-polarised): from 37 s (bands at 2 k-points) to 2.1 min (bands at 320 k-points) on 16 vCPUs (AMD EPYC), summing to 8.4 min.", "BoltzTraP2, band interpolation and Boltzmann transport (20 atoms, 10 bands, 656 irreducible k-points): 12 s on 4 vCPUs (Intel Xeon).", "Together these used 2.2 vCPU-hours."]}}